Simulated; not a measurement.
{"formula": "In3Sn", "space_group": "C2/m", "property": "electric field gradients and quadrupole couplings", "method": {"name": "r²SCAN", "program": "dft", "known_error": "In our tests on 74 crystals, 83 quadrupole couplings of various elements lay typically 10% from the measured ones, and within 25% four times in five, though small ones can be far off."}, "notes": ["The gradients are for atoms at rest. Vzz is the tensor's principal value of largest size. A coupling is the size of eQVzz/h, for the isotope's tabulated quadrupole moment Q (Stone, IAEA, INDC(NDS)-0833, 2021). A site's number counts its element's sites in the structure's order.", "Spin–orbit coupling is left out, which can move the gradients at and beside In and Sn. In our tests it moved some heavy elements' by next to nothing, and Bi's in Bi₂Se₃ by over half.", "The remaining notes are on the crystal's structure and ground state.", "r²SCAN puts grey tin, the reference for Sn, about 0.1 eV per atom too far below white tin, the metal (against the real difference in Mehl et al., arXiv:2010.07168). So a metal's formation energy can be about 0.1 eV too high for each Sn atom, as our fit to measured intermetallics also finds, with a wide scatter. That changes its energy above the hull only where elemental Sn is a competing phase."], "caution": "Some of these results are doubtful; see the notes after them.", "values": {"sites": {"In1": {"Vzz_1e21_V_per_m2": 3.08, "asymmetry": 0.51, "Vzz_axis": "at 85° to its shortest bond (to In)", "isotope": "115In", "quadrupole_coupling_size_MHz": 57.5, "highest_NQR_line_MHz": 9.38}, "In2": {"Vzz_1e21_V_per_m2": 2.99, "asymmetry": 0.27, "Vzz_axis": "at 89° to its shortest bond (to In)", "isotope": "115In", "quadrupole_coupling_size_MHz": 55.8, "highest_NQR_line_MHz": 9.24}, "Sn": {"Vzz_1e21_V_per_m2": 3.05, "asymmetry": 0.22}}}, "structure": {"cell": {"a": 10.886, "b": 3.255, "c": 6.031, "beta": 95.2}, "sites": [["In", "2a", 0, 0, 0], ["In", "4i", 0.2491, 0, 0.7521], ["Sn", "2d", 0, 0.5, 0.5]], "relaxed_in": "r²SCAN", "starting_structure": "a calculated one from the Alexandria database"}, "ground_state": {"method": "r²SCAN", "program": "dft", "energy_above_hull_meV_per_atom": 58, "magnetic_order": "none"}, "notes_on_the_results": {"notes": ["By Löwdin's projections, In1's p orbital along the axis of Vzz holds 0.53 electrons, and the two across it 0.58 each on average; In2's p orbital along the axis of Vzz holds 0.53 electrons, and the two across it 0.58 each on average. These counts move charge from anions to cations, so they compare only between sites with like neighbours, and to about 0.03 electron. In our tests an imbalance of under 0.2 electron followed the gradient poorly.", "At Sn, a coarser mesh of k-points may change the gradient by up to a quarter, or by 0.04 × 10²¹ V/m² where it is small."]}, "run_times": {"this_property": ["r²SCAN single point with electric field gradients, 2 runs (4 atoms): 15 s (3,960 k-points) and 36 s (9,984 k-points) on 16 vCPUs (AMD EPYC).", "r²SCAN single point (4 atoms, 2,000 k-points): 13 s on 16 vCPUs (AMD EPYC).", "Together these used 17 vCPU-minutes."]}}